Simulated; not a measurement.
{"formula": "LiCuU2O2Se2", "space_group": "P-4m2", "property": "effective masses", "method": {"name": "r²SCAN without spin–orbit coupling or phonons, as the bare bands' conductivity masses, averaged over each edge's carriers at 300 K", "program": "The DFT code and BoltzTraP2 26.3.1", "known_error": "We have no test on magnets or on bands as narrow as its holes', whose masses depend strongly on the functional, and whose real carriers often hop as small polarons."}, "notes": ["A carrier's mass is the harmonic mean over directions.", "The distance to the next band is the least at one k-point, among the states within 0.1 eV of the edge.", "The moments are held in their order, which a real crystal may have lost at 300 K. Another order, even of nearly the same energy, can halve or double a heavy mass.", "The magnetic cell is 4 times as large as the crystal's primitive cell. That folds the bands, so the next band can be the same one, brought from another wavevector.", "In reality an actinide's 5f bands are much changed by spin–orbit coupling and by correlation, which are left out, so the figures for any edge that is made of them are only a rough guide.", "The remaining notes are on the crystal's structure and ground state.", "A partly filled 5f shell has several states in r²SCAN, and a calculation can end in one that is up to 0.1 eV per atom above the lowest, with another gap and another ranking of the magnetic orders.", "The ground state's moments on uranium are the spins alone, without the orbital moments that spin–orbit coupling brings. The real moments on uranium, and their order, may be quite different, or they may vanish.", "r²SCAN puts the filled 5f levels of uranium too high and the empty ones too low, so the real gap may be much wider than r²SCAN's.", "With spin–orbit coupling a gap in r²SCAN is usually too narrow, so it needn't be nearer the real one than the gap without.", "r²SCAN can choose the wrong magnetic order, or give one to a crystal that really has none."], "caution": "Some of these results are doubtful; see the notes after them.", "values": {"electron_mass_mₑ": 0.79, "electron_masses_by_direction_mₑ": {"in the ab plane": 0.56, "along c": 4.0}, "electron_density_of_states_mass_mₑ": 1.0, "effective_density_of_conduction_states_at_300_K_per_cm3": 2.6e+19, "distance_to_the_next_conduction_band_of_its_spin_eV": 0.08, "hole_mass_mₑ": 8.4, "hole_masses_by_direction_mₑ": {"in the ab plane": 6.6, "along c": 18}, "hole_density_of_states_mass_mₑ": 9.0, "effective_density_of_valence_states_at_300_K_per_cm3": 6.8e+20, "distance_to_the_next_valence_band_of_its_spin_eV": 0.0}, "structure": {"cell": {"a": 3.971, "c": 8.787}, "sites": [["Li", "1a", 0, 0, 0], ["Cu", "1b", 0.5, 0.5, 0], ["U", "2g", 0, 0.5, 0.3553], ["O", "1c", 0.5, 0.5, 0.5], ["O", "1d", 0, 0, 0.5], ["Se", "2g", 0, 0.5, 0.8273]], "relaxed_in": "r²SCAN", "starting_structure": "a calculated one from the Open Quantum Materials Database"}, "ground_state": {"method": "r²SCAN", "program": "dft", "energy_above_hull_meV_per_atom": 123, "magnetic_order": "antiferromagnetic"}, "notes_on_the_results": {"notes": ["The gap of these bands, 0.78 eV, is well under HSE06's, 1.38, so their edges may be other states than the real ones, or have other shapes.", "The remaining notes are on the crystal's structure and ground state.", "The ground state's band edges weren't searched for again with spin–orbit coupling, so its gap with that may be too wide."]}, "run_times": {"this_property": ["r²SCAN single point with band energies, 7 runs (32 atoms, 96 k-points, spin-polarised): from 86 s (bands at 1 k-point) to 15 min (bands at 320 k-points) on 16 vCPUs, summing to 42 min.", "BoltzTraP2, band interpolation and Boltzmann transport (32 atoms, 40 bands, 200 irreducible k-points): 10 s on 4 vCPUs (Intel Xeon).", "Together these used 11 vCPU-hours."]}}